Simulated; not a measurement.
{"formula": "Li4CuP6O18", "space_group": "P1", "property": "electric field gradients and quadrupole couplings", "method": {"name": "r²SCAN+U (U = 3 eV on Cu)", "program": "dft", "known_error": "In our tests on 74 crystals, none a known magnet or with a U, 83 quadrupole couplings lay typically 10% from the measured ones, but small ones can be far off, and in four salts with nearly degenerate d orbitals Fe's Mössbauer splittings were mostly 1.6 to 3 times too large."}, "notes": ["The gradients are for atoms at rest. Vzz is the tensor's principal value of largest size. A coupling is the size of eQVzz/h, for the isotope's tabulated quadrupole moment Q (Stone, IAEA, INDC(NDS)-0833, 2021). A site's number counts its element's sites in the structure's order.", "The gradients are those of the magnetic state, whose order, uneven filling of the orbitals or slight distortion can give a site a gradient or an asymmetry that the structure's symmetry forbids. Where it makes a site's atoms differ, the largest is given. An NQR line leaves out the hyperfine field of that order, which would split it.", "The remaining notes are on the crystal's structure and ground state.", "In our tests on ten oxides and oxychlorides of divalent Cu, the gap in r²SCAN with a U missed measured ones by 0.4 eV on average, and was from 1.0 too narrow to 0.4 too wide.", "r²SCAN+U can choose the wrong magnetic order, or give one to a crystal that really has none."], "caution": "Some of these results are doubtful; see the notes after them.", "values": {"sites": {"Li1": {"Vzz_1e21_V_per_m2": -0.091, "asymmetry": 0.64, "isotope": "7Li", "quadrupole_coupling_size_MHz": 0.088, "highest_NQR_line_MHz": 0.047}, "Li2": {"Vzz_1e21_V_per_m2": -0.166, "asymmetry": 0.95, "isotope": "7Li", "quadrupole_coupling_size_MHz": 0.16, "highest_NQR_line_MHz": 0.092}, "Li3": {"Vzz_1e21_V_per_m2": 0.17, "asymmetry": 0.89, "isotope": "7Li", "quadrupole_coupling_size_MHz": 0.165, "highest_NQR_line_MHz": 0.093}, "Li4": {"Vzz_1e21_V_per_m2": 0.177, "asymmetry": 0.31, "isotope": "7Li", "quadrupole_coupling_size_MHz": 0.171, "highest_NQR_line_MHz": 0.087}, "Cu": {"Vzz_1e21_V_per_m2": -18.5, "asymmetry": 0.13, "Vzz_axis": "at 71° to its shortest bond (to O)", "isotope": "63Cu", "quadrupole_coupling_size_MHz": 98.6, "highest_NQR_line_MHz": 49.5}, "P1": {"Vzz_1e21_V_per_m2": -6.67, "asymmetry": 0.82}, "P2": {"Vzz_1e21_V_per_m2": -6.88, "asymmetry": 0.89}, "P3": {"Vzz_1e21_V_per_m2": -6.81, "asymmetry": 0.79}, "P4": {"Vzz_1e21_V_per_m2": -7.18, "asymmetry": 0.84}, "P5": {"Vzz_1e21_V_per_m2": -8.96, "asymmetry": 0.68}, "P6": {"Vzz_1e21_V_per_m2": -9.11, "asymmetry": 0.65}, "O1": {"Vzz_1e21_V_per_m2": 8.34, "asymmetry": 0.13, "isotope": "17O", "quadrupole_coupling_size_MHz": 5.16, "highest_NQR_line_MHz": 1.54}, "O2": {"Vzz_1e21_V_per_m2": 9.88, "asymmetry": 0.41, "isotope": "17O", "quadrupole_coupling_size_MHz": 6.12, "highest_NQR_line_MHz": 1.78}, "O3": {"Vzz_1e21_V_per_m2": 12.5, "asymmetry": 0.64, "isotope": "17O", "quadrupole_coupling_size_MHz": 7.73, "highest_NQR_line_MHz": 2.17}, "O4": {"Vzz_1e21_V_per_m2": 9.54, "asymmetry": 0.37, "isotope": "17O", "quadrupole_coupling_size_MHz": 5.91, "highest_NQR_line_MHz": 1.73}, "O5": {"Vzz_1e21_V_per_m2": 9.06, "asymmetry": 0.6, "isotope": "17O", "quadrupole_coupling_size_MHz": 5.61, "highest_NQR_line_MHz": 1.59}, "O6": {"Vzz_1e21_V_per_m2": 8.26, "asymmetry": 0.35, "isotope": "17O", "quadrupole_coupling_size_MHz": 5.11, "highest_NQR_line_MHz": 1.5}, "O7": {"Vzz_1e21_V_per_m2": 12.8, "asymmetry": 0.59, "isotope": "17O", "quadrupole_coupling_size_MHz": 7.92, "highest_NQR_line_MHz": 2.24}, "O8": {"Vzz_1e21_V_per_m2": 13.6, "asymmetry": 0.45, "isotope": "17O", "quadrupole_coupling_size_MHz": 8.39, "highest_NQR_line_MHz": 2.43}, "O9": {"Vzz_1e21_V_per_m2": 12.8, "asymmetry": 0.57, "isotope": "17O", "quadrupole_coupling_size_MHz": 7.92, "highest_NQR_line_MHz": 2.25}, "O10": {"Vzz_1e21_V_per_m2": 9.7, "asymmetry": 0.52, "isotope": "17O", "quadrupole_coupling_size_MHz": 6.0, "highest_NQR_line_MHz": 1.72}, "O11": {"Vzz_1e21_V_per_m2": 13.2, "asymmetry": 0.53, "isotope": "17O", "quadrupole_coupling_size_MHz": 8.17, "highest_NQR_line_MHz": 2.34}, "O12": {"Vzz_1e21_V_per_m2": 8.07, "asymmetry": 0.19, "isotope": "17O", "quadrupole_coupling_size_MHz": 5.0, "highest_NQR_line_MHz": 1.49}, "O13": {"Vzz_1e21_V_per_m2": 8.13, "asymmetry": 0.03, "isotope": "17O", "quadrupole_coupling_size_MHz": 5.03, "highest_NQR_line_MHz": 1.51}, "O14": {"Vzz_1e21_V_per_m2": 12.7, "asymmetry": 0.62, "isotope": "17O", "quadrupole_coupling_size_MHz": 7.84, "highest_NQR_line_MHz": 2.21}, "O15": {"Vzz_1e21_V_per_m2": 8.08, "asymmetry": 0.26, "isotope": "17O", "quadrupole_coupling_size_MHz": 5.0, "highest_NQR_line_MHz": 1.48}, "O16": {"Vzz_1e21_V_per_m2": 8.3, "asymmetry": 0.17, "isotope": "17O", "quadrupole_coupling_size_MHz": 5.13, "highest_NQR_line_MHz": 1.53}, "O17": {"Vzz_1e21_V_per_m2": 7.95, "asymmetry": 0.28, "isotope": "17O", "quadrupole_coupling_size_MHz": 4.92, "highest_NQR_line_MHz": 1.45}, "O18": {"Vzz_1e21_V_per_m2": 8.36, "asymmetry": 0.26, "isotope": "17O", "quadrupole_coupling_size_MHz": 5.17, "highest_NQR_line_MHz": 1.53}}}, "structure": {"cell": {"a": 7.273, "b": 7.503, "c": 8.052, "alpha": 100.55, "beta": 111.88, "gamma": 97.67}, "sites": [["Li", "1a", 0, 0, 0], ["Li", "1a", 0.0227, 0.7363, 0.2797], ["Li", "1a", 0.4887, 0.1087, 0.3372], ["Li", "1a", 0.7033, 0.0014, 0.6572], ["Cu", "1a", 0.2161, 0.6064, 0.5967], ["P", "1a", 0.172, 0.6423, 0.9756], ["P", "1a", 0.17, 0.0007, 0.7026], ["P", "1a", 0.2412, 0.4091, 0.2227], ["P", "1a", 0.4608, 0.3052, 0.7108], ["P", "1a", 0.569, 0.7069, 0.2702], ["P", "1a", 0.5917, 0.1171, 0.9946], ["O", "1a", 0.083, 0.7733, 0.0701], ["O", "1a", 0.0988, 0.6087, 0.7712], ["O", "1a", 0.1359, 0.4423, 0.0199], ["O", "1a", 0.1499, 0.5179, 0.3371], ["O", "1a", 0.1654, 0.8465, 0.5504], ["O", "1a", 0.2226, 0.2067, 0.2061], ["O", "1a", 0.2325, 0.192, 0.6571], ["O", "1a", 0.3562, 0.003, 0.8873], ["O", "1a", 0.4129, 0.7015, 0.063], ["O", "1a", 0.4422, 0.4976, 0.6966], ["O", "1a", 0.473, 0.5073, 0.2904], ["O", "1a", 0.5434, 0.8596, 0.4016], ["O", "1a", 0.5574, 0.2026, 0.6023], ["O", "1a", 0.5694, 0.3069, 0.9245], ["O", "1a", 0.6414, 0.1553, 0.1938], ["O", "1a", 0.7176, 0.0209, 0.9141], ["O", "1a", 0.767, 0.698, 0.2664], ["O", "1a", 0.9886, 1.0011, 0.7446]], "relaxed_in": "r²SCAN+U (U = 3 eV on Cu)", "starting_structure": "a calculated one from the Alexandria database"}, "ground_state": {"method": "r²SCAN+U", "program": "dft", "energy_above_hull_meV_per_atom": 37, "magnetic_order": "ferromagnetic", "kind_of_order_is_decided_in_this_method": false}, "notes_on_the_results": {"notes": ["By Löwdin's projections, Cu's d orbitals hold 9.20 electrons, and dxy + dx²−y² − (dxz + dyz)/2 − dz² is −0.72, with z along the axis of Vzz. These counts move charge from anions to cations, so they compare only between sites with like neighbours, and to about 0.03 electron. A positive imbalance makes Vzz more positive, but uneven p orbitals, which aren't counted, often outweigh it.", "Where the asymmetry is near 1, Vzz's sign and axis say little.", "The remaining notes are on the crystal's structure and ground state.", "The crystal's relaxation moved far from the starting structure.", "The magnetic order is undecided, since the lowest states are too close to rank with confidence. The spins lie 7.3 Å or more apart and hardly couple, so they would be paramagnetic at all but the lowest temperatures.", "The electrons with a U may settle in several states, and this is the lowest that a search found in this cell."]}, "run_times": {"this_property": ["r²SCAN+U single point with electric field gradients (29 atoms, 120 k-points, spin-polarised): 1.8 min on 16 vCPUs (Intel Xeon).", "r²SCAN+U single point (29 atoms, 120 k-points, spin-polarised): 3.4 min on 16 vCPUs (Intel Xeon).", "Together these used 84 vCPU-minutes."]}}